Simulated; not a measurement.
{"formula": "FrEuZnTe3", "space_group": "Cmcm", "property": "band gap", "method": {"name": "HSE06, without phonons or spin–orbit coupling", "program": "dft", "known_error": "In our tests HSE06 left no gap in two magnets that are measured to have one of about 1 eV or more."}, "notes": ["The calculation keeps the crystal's symmetry, so it could miss a gap that needs orbitals or charges to order, or atoms to pair.", "The remaining notes are on the crystal's structure and ground state.", "Nearly all the compounds of Fr from which the hull is built are copies of like elements' compounds, so a missing competing phase is likelier than usual.", "r²SCAN puts Eu's filled 4f levels too high, which narrows the gap of a compound of divalent Eu or closes it, and its volume can be 5% too small."], "caution": "The crystal's structure or ground state is in some doubt; see the notes after the results.", "structure": {"cell": {"a": 4.439, "b": 16.988, "c": 11.996}, "sites": [["Fr", "4c", 0, 0.261, 0.25], ["Eu", "4a", 0, 0, 0], ["Zn", "4c", 0, 0.5427, 0.25], ["Te", "4c", 0, 0.9471, 0.25], ["Te", "8f", 0, 0.3755, 0.5627]], "relaxed_in": "r²SCAN+rVV10", "starting_structure": "a guess, made by putting other elements into another crystal's structure, with its cell estimated from like compounds, by learned potentials and a fit to DFT's volumes"}, "values": {"band_gap_eV": 0.0}, "ground_state": {"method": "r²SCAN+rVV10", "program": "dft", "energy_above_hull_meV_per_atom": 30, "band_gap_eV": 0.0, "band_gap_with_spin_orbit_eV": 0.0, "magnetic_order": "antiferromagnetic", "kind_of_order_is_decided_in_this_method": false}, "notes_on_the_results": {"notes": ["The remaining notes are on the crystal's structure and ground state.", "The magnetic order is undecided, since the lowest states are too close to rank with confidence.", "r²SCAN+rVV10 can choose the wrong magnetic order in a metal."]}, "run_times": {"this_property": ["HSE06 single point with band energies, 2 runs (24 atoms, 6 k-points, bands at 3 k-points, spin-polarised): 2.0 to 2.5 min each on 32 vCPUs (Intel Xeon).", "PBEsol+U single point, 2 runs (24 atoms, 4 k-points, spin-polarised): 63 to 65 s each on 4 vCPUs (Intel Xeon).", "PBEsol+U search for the lowest filling of the orbitals (24 atoms, 4 k-points, spin-polarised, light settings): 8.9 min on 4 vCPUs (Intel Xeon).", "Together these used 3.2 vCPU-hours."]}}